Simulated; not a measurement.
{"series": "Ions by the loss of Br from CFₙClBr, in the gas", "what_changes": "the number of F ligands, n", "about": "These values are gathered from the members' own records, and the series may have further members that aren't given here. A pair of members is compared in the methods that have both. The methods disagree on it if two put it in opposite orders, each by more than any stated margin, and it's otherwise too close to tell if one is within that margin. Signs are counted likewise. A percentage is null where the mean size is within the margin. Agreement between methods doesn't show that they're right.", "quantities": [{"quantity": "the threshold at 0 K of dissociative attachment, with the electron on what is lost, in eV", "methods_and_checks": ["A threshold is the least energy that an electron has to bring for the parts at rest, with no barrier or resonance calculated, and a negative one means that the step gives out energy. Single points in PySCF, in a triple-zeta basis with diffuse functions (quadruple zeta for CCSD(T)), on ωB97X-D3(BJ) structures, with a shared spin–orbit shift and, unless the value is vertical, zero-point energy. A member may never have been made. Each ion has the lowest form that any start reached. Other isomers weren't searched for, and may lie lower. Thresholds of attachment aren't checked against measurements."], "members": [{"member": "e⁻ + CClBr → CCl + Br⁻", "ωB97M-V": -0.67, "PBE0-D3(BJ)": -0.58, "r²SCAN-D4": -0.62, "B2GP-PLYP-D3(BJ)": -0.7, "CCSD(T)": -0.68}, {"member": "e⁻ + CFClBr → CFCl + Br⁻", "ωB97M-V": -1.5, "PBE0-D3(BJ)": -1.12, "r²SCAN-D4": -1.15, "B2GP-PLYP-D3(BJ)": -1.33, "CCSD(T)": -1.49}, {"member": "e⁻ + CF2ClBr → CF2Cl + Br⁻", "ωB97M-V": -0.49, "PBE0-D3(BJ)": -0.58, "r²SCAN-D4": -0.67, "B2GP-PLYP-D3(BJ)": -0.58, "CCSD(T)": -0.52}], "agreement": {"margin": 0.05, "all methods": {"on_each_member's_sign": {"agree": 3, "disagree": 0}, "on_each_pair's_order": {"agree": 2, "disagree": 0, "too_close_to_tell": 1}}, "PBE0-D3(BJ) against ωB97M-V": {"on_each_member's_sign": {"agree": 3, "disagree": 0}, "on_each_pair's_order": {"agree": 2, "disagree": 0, "too_close_to_tell": 1}, "mean_difference": 0.127, "mean_absolute_difference_as_percent_of_the_mean_size": 21.1, "mean_absolute_difference_in_changes_between_members_as_percent_of_their_mean_size": 46.5}, "r²SCAN-D4 against ωB97M-V": {"on_each_member's_sign": {"agree": 3, "disagree": 0}, "on_each_pair's_order": {"agree": 2, "disagree": 0, "too_close_to_tell": 1}, "mean_difference": 0.0733, "mean_absolute_difference_as_percent_of_the_mean_size": 21.8, "mean_absolute_difference_in_changes_between_members_as_percent_of_their_mean_size": 52.5}, "B2GP-PLYP-D3(BJ) against ωB97M-V": {"on_each_member's_sign": {"agree": 3, "disagree": 0}, "on_each_pair's_order": {"agree": 3, "disagree": 0}, "mean_difference": 0.0167, "mean_absolute_difference_as_percent_of_the_mean_size": 10.9, "mean_absolute_difference_in_changes_between_members_as_percent_of_their_mean_size": 25.7}, "CCSD(T) against ωB97M-V": {"on_each_member's_sign": {"agree": 3, "disagree": 0}, "on_each_pair's_order": {"agree": 3, "disagree": 0}, "mean_difference": -0.01, "mean_absolute_difference_as_percent_of_the_mean_size": 1.9, "mean_absolute_difference_in_changes_between_members_as_percent_of_their_mean_size": 4.0}}}, {"quantity": "the threshold at 0 K of dissociative ionisation, in eV", "methods_and_checks": ["A threshold is the least energy that an electron has to bring for the parts at rest, with no barrier or resonance calculated, and a negative one means that the step gives out energy. Single points in PySCF, in a triple-zeta basis with diffuse functions (quadruple zeta for CCSD(T)), on ωB97X-D3(BJ) structures, with a shared spin–orbit shift and, unless the value is vertical, zero-point energy. A member may never have been made. Each ion has the lowest form that any start reached. Other isomers weren't searched for, and may lie lower. The check that follows covers only the members that are marked as within it. On 16 measured thresholds of dissociative ionisation (of halomethanes, three hydrides and three carbonyls), ωB97M-V is off by a mean of 0.25 eV (2.1%), which passes the limit of 3% that was set beforehand, as do its trends."], "members": [{"member": "e⁻ + CClBr → CCl⁺ + Br + 2 e⁻", "note": "It's within the check.", "ωB97M-V": 11.35, "PBE0-D3(BJ)": 11.75, "r²SCAN-D4": 11.81, "B2GP-PLYP-D3(BJ)": 11.43, "CCSD(T)": 11.37}, {"member": "e⁻ + CFClBr → CFCl⁺ + Br + 2 e⁻", "ωB97M-V": 11.86, "PBE0-D3(BJ)": 12.04, "r²SCAN-D4": 12.01, "B2GP-PLYP-D3(BJ)": 11.89, "CCSD(T)": 11.93}, {"member": "e⁻ + CF2ClBr → CF2Cl⁺ + Br + 2 e⁻", "note": "It's within the check.", "ωB97M-V": 11.12, "PBE0-D3(BJ)": 11.22, "r²SCAN-D4": 11.22, "B2GP-PLYP-D3(BJ)": 11.16, "CCSD(T)": 11.25}], "agreement": {"margin": 0.05, "all methods": {"on_each_member's_sign": {"agree": 3, "disagree": 0}, "on_each_pair's_order": {"agree": 3, "disagree": 0}}, "PBE0-D3(BJ) against ωB97M-V": {"on_each_member's_sign": {"agree": 3, "disagree": 0}, "on_each_pair's_order": {"agree": 3, "disagree": 0}, "mean_difference": 0.227, "mean_absolute_difference_as_percent_of_the_mean_size": 2.0, "mean_absolute_difference_in_changes_between_members_as_percent_of_their_mean_size": 40.5}, "r²SCAN-D4 against ωB97M-V": {"on_each_member's_sign": {"agree": 3, "disagree": 0}, "on_each_pair's_order": {"agree": 3, "disagree": 0}, "mean_difference": 0.237, "mean_absolute_difference_as_percent_of_the_mean_size": 2.1, "mean_absolute_difference_in_changes_between_members_as_percent_of_their_mean_size": 48.6}, "B2GP-PLYP-D3(BJ) against ωB97M-V": {"on_each_member's_sign": {"agree": 3, "disagree": 0}, "on_each_pair's_order": {"agree": 3, "disagree": 0}, "mean_difference": 0.05, "mean_absolute_difference_as_percent_of_the_mean_size": 0.4, "mean_absolute_difference_in_changes_between_members_as_percent_of_their_mean_size": 6.8}, "CCSD(T) against ωB97M-V": {"on_each_member's_sign": {"agree": 3, "disagree": 0}, "on_each_pair's_order": {"agree": 3, "disagree": 0}, "mean_difference": 0.0733, "mean_absolute_difference_as_percent_of_the_mean_size": 0.6, "mean_absolute_difference_in_changes_between_members_as_percent_of_their_mean_size": 14.9}}}, {"quantity": "the threshold at 0 K of dissociative attachment, with the electron on what remains, in eV", "methods_and_checks": ["A threshold is the least energy that an electron has to bring for the parts at rest, with no barrier or resonance calculated, and a negative one means that the step gives out energy. Single points in PySCF, in a triple-zeta basis with diffuse functions (quadruple zeta for CCSD(T)), on ωB97X-D3(BJ) structures, with a shared spin–orbit shift and, unless the value is vertical, zero-point energy. A member may never have been made. Each ion has the lowest form that any start reached. Other isomers weren't searched for, and may lie lower. Thresholds of attachment aren't checked against measurements."], "members": [{"member": "e⁻ + CClBr → CCl⁻ + Br", "ωB97M-V": 1.4, "PBE0-D3(BJ)": 1.41, "r²SCAN-D4": 1.35, "B2GP-PLYP-D3(BJ)": 1.36, "CCSD(T)": 1.42}, {"member": "e⁻ + CFClBr → CFCl⁻ + Br", "ωB97M-V": 0.74, "PBE0-D3(BJ)": 0.99, "r²SCAN-D4": 0.93, "B2GP-PLYP-D3(BJ)": 0.81, "CCSD(T)": 0.77}, {"member": "e⁻ + CF2ClBr → CF2Cl⁻ + Br", "ωB97M-V": 0.66, "PBE0-D3(BJ)": 0.88, "r²SCAN-D4": 0.78, "B2GP-PLYP-D3(BJ)": 0.71, "CCSD(T)": 0.7}], "agreement": {"margin": 0.05, "all methods": {"on_each_member's_sign": {"agree": 3, "disagree": 0}, "on_each_pair's_order": {"agree": 3, "disagree": 0}}, "PBE0-D3(BJ) against ωB97M-V": {"on_each_member's_sign": {"agree": 3, "disagree": 0}, "on_each_pair's_order": {"agree": 3, "disagree": 0}, "mean_difference": 0.16, "mean_absolute_difference_as_percent_of_the_mean_size": 17.1, "mean_absolute_difference_in_changes_between_members_as_percent_of_their_mean_size": 32.4}, "r²SCAN-D4 against ωB97M-V": {"on_each_member's_sign": {"agree": 3, "disagree": 0}, "on_each_pair's_order": {"agree": 3, "disagree": 0}, "mean_difference": 0.0867, "mean_absolute_difference_as_percent_of_the_mean_size": 12.9, "mean_absolute_difference_in_changes_between_members_as_percent_of_their_mean_size": 32.4}, "B2GP-PLYP-D3(BJ) against ωB97M-V": {"on_each_member's_sign": {"agree": 3, "disagree": 0}, "on_each_pair's_order": {"agree": 3, "disagree": 0}, "mean_difference": 0.0267, "mean_absolute_difference_as_percent_of_the_mean_size": 5.7, "mean_absolute_difference_in_changes_between_members_as_percent_of_their_mean_size": 14.9}, "CCSD(T) against ωB97M-V": {"on_each_member's_sign": {"agree": 3, "disagree": 0}, "on_each_pair's_order": {"agree": 3, "disagree": 0}, "mean_difference": 0.03, "mean_absolute_difference_as_percent_of_the_mean_size": 3.2, "mean_absolute_difference_in_changes_between_members_as_percent_of_their_mean_size": 2.7}}}]}